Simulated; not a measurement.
{"material": "A free film of β (C2/m) Ga2O3 with (010) faces, 10 layers of cations thick, at -2% biaxial strain, bare", "series": ["A free film of β (C2/m) Ga2O3 with (010) faces, 10 layers of cations thick, bare. What changes is the strain."], "method": "Plane-wave PAW DFT in VASP 6.6.1, with static nuclei and a 600 eV cutoff, on a neutral periodic film of Ga40O60 with 14 Å of vacuum and a dipole correction. It was cut from the crystal's r²SCAN+rVV10 structure (indexed on a cell of 12.246, 3.042 and 5.813 Å at 90.0°, 103.8° and 90.0°), with a face of 5.697 × 11.997 Å at 76.3°. Energies are on a 3×1 k-mesh that is shifted off Γ. There is no vibrational energy, substrate or electrode. The learned potential PET-MAD, with an electrostatic term of ours, relaxed 1747 arrangements of a face on 4 cuts of the crystal, with the inside held, and then 85 whole films. It also relaxed 24 starts made from the forms that like films take at another thickness or strain, in a smaller cell or in a like compound. This film comes from such a start. With steps from PET-MAD, r²SCAN+rVV10 relaxed 10 structures, and this is the lowest that keeps the phase. The others ended +0.18, +0.33, +0.89, +1.82, +1.92, +2.00, +2.20, +2.29 and +2.29 eV from it. No larger cell was searched, and no other phase unless this film or a like one fell into it. Every atom was free, with no symmetry. The other functionals' values are single points on that structure and on its crystal's. By our own marks, a film keeps its phase if at most a twentieth of its middle layers' bonds break, as few are new, and as vectors they lie within 0.35 Å of the crystal's on average. A bond that moves by over 1.2 Å counts as broken.", "known_errors": ["r²SCAN+rVV10's bare surface energies, as means over Wulff shapes, against 17 measured on oxides, nearly all by calorimetry on powders: 28% off on average (our mark is 25%), and 7 are too large in size; the changes between them are 79% off (mark 50%), and 37 of 49 go the right way. This missed our marks. The measurements disagree too: monoclinic ZrO2 has 3.45 J/m² by its heat of solution (Radha et al., 2009), and 1.93 by that of adsorbing water (Drazin and Castro, 2015).", "r²SCAN+rVV10's shifts of the outer atoms, against 18 from diffraction on TiO2, Al2O3, MgO and ZnO: 64% off on average (our mark is 40%), and 12 are too large in size; 16 of 18 have the right sign. This missed our marks.", "The crystals' ionisation energies in HSE06, one-shot or self-consistent, against 9 from photoemission on oxides and GaN: 7% off on average (our mark is 10%), and 3 are too large in size; the changes between them are 71% off (mark 50%), and 24 of 27 go the right way. This missed our marks.", "A search with twice the effort, from another seed, found a lower form, by over 0.02 J/m², in 0 of 40 bare films that keep their phase. The largest gain was 0.00 J/m², or 0% of their mean surface energy.", "The records give the forms so found, but a film with no such start may have missed as much.", "In PBEsol, Quantum ESPRESSO's energies for each area differ from VASP's by 1.1% on average, in 82 of our bare films.", "On average over the 11 of our bare Ga2O3 films that had both, one-shot HSE06 differs from self-consistent HSE06 by 0.3% in the energy for each area, +0.09 eV (+1.2%) in the ionisation energy and +0.02 eV (+0.5%) in the gap."], "thickness_at_the_crystal's_density_nm": 1.54, "r²SCAN+rVV10_phase": "Of the 120 bonds that its middle has as cut, it has broken 0, and it has made 0 new. As vectors they lie 0.04 Å from the crystal's. The coordination there is 4.9. So it keeps its phase.", "energies": {"about": "The film's energy over that of its crystal under the same strain, for the area of its two faces, so it's their mean.", "surface_energy_J_per_m2": {"r²SCAN+rVV10": 1.78, "r²SCAN": 1.513, "PBEsol": 1.349, "LDA": 1.631, "spread_as_percent_of_the_main_value": 24}, "the_compound's_usual_phase": "β (C2/m)", "the_film's_energy_over_that_phase's_crystal_meV_per_cation": {"r²SCAN+rVV10": 392.3, "r²SCAN": 344.7, "PBEsol": 305.4, "LDA": 341.5}, "its_own_crystal's_part_of_that_meV_per_cation": {"r²SCAN+rVV10": 23.4, "r²SCAN": 31.2, "PBEsol": 25.8, "LDA": 3.5}}, "r²SCAN+rVV10_stress": {"about": "The film's stress beyond its crystal's, as the mean of its two faces. It's positive where a face would shrink, and x is along the cell's first axis.", "surface_stress_N_per_m": {"xx": 1.26, "yy": 3.14, "xy": 0.55}, "the_crystal's_own_GPa": {"xx": -9.13, "yy": -6.37, "xy": -0.26}}, "levels_eV": {"the_top's_vacuum_over_the_bottom's": {"r²SCAN+rVV10": 0.0, "r²SCAN": 0.0, "PBEsol": 0.0, "LDA": 0.0}}, "r²SCAN+rVV10_structure": {"about": "Coordinations are Hoppe's effective ones, with their weighted bond lengths. An anion's charge is Bader's, with its hydrogens'. A face's anions are those down to 1.2 Å under its outer layer of cations.", "space_group_within_0.05_A": "P2/c", "its_cut_leaves_two_like_faces": true, "the_crystal": {"coordination": 4.9, "bond_A": 1.917, "bader_charge_e": 1.96, "anions": ["4 O on 3 cations at 1.88 Å, -1.30 e", "2 O on 4 cations at 1.99 Å, -1.31 e"]}, "layers_of_cations_from_the_top": {"coordination": [4.3, 4.5, 4.8, 4.9, 4.9, 4.9, 4.9, 4.8, 4.5, 4.3], "bond_A": [1.915, 1.888, 1.918, 1.916, 1.916, 1.916, 1.916, 1.918, 1.888, 1.915], "bader_charge_e": [1.89, 1.92, 1.96, 1.96, 1.96, 1.96, 1.96, 1.96, 1.92, 1.89]}, "spacings_between_them_A": [1.775, 1.497, 1.568, 1.525, 1.553, 1.525, 1.568, 1.497, 1.775], "their_changes_from_the_crystal's_percent": [15.2, -2.8, 1.8, -1.0, 0.8, -1.0, 1.8, -2.8, 15.2], "each_face's_anions_and_any_foreign_ones_inside": {"top": ["2 O on 2 cations at 1.83 Å, -1.19 e", "4 O on 3 cations at 1.92 Å, -1.27 e"], "bottom": ["2 O on 2 cations at 1.83 Å, -1.19 e", "4 O on 3 cations at 1.92 Å, -1.27 e"]}, "cell_A": [[5.697, 0.0, 0.0], [2.84, 11.656, 0.0], [0.0, 0.0, 30.9]], "fractional_positions": {"O": "0.9702 0.1779 0.7730; 0.0304 0.8718 0.7730; 0.1491 0.3708 0.7228; 0.8509 0.6791 0.7228; 0.7511 0.0135 0.7225; 0.2492 0.0362 0.7225; 0.3858 0.2034 0.6762; 0.6142 0.8464 0.6761; 0.7472 0.5211 0.6753; 0.2526 0.5287 0.6753; 0.9173 0.2061 0.6732; 0.0827 0.8437 0.6732; 0.7429 0.0288 0.6263; 0.2570 0.0210 0.6262; 0.4457 0.6924 0.6230; 0.5542 0.3575 0.6230; 0.1063 0.3531 0.6227; 0.8936 0.6967 0.6227; 0.6159 0.8535 0.5752; 0.3838 0.1963 0.5752; 0.0625 0.8576 0.5749; 0.9372 0.1922 0.5749; 0.2432 0.5291 0.5748; 0.7566 0.5207 0.5747; 0.7419 0.0288 0.5254; 0.2578 0.0211 0.5254; 0.8878 0.6970 0.5245; 0.1120 0.3529 0.5245; 0.4410 0.6934 0.5243; 0.5588 0.3565 0.5243; 0.9409 0.1934 0.4757; 0.0588 0.8565 0.4757; 0.6120 0.8529 0.4755; 0.3878 0.1970 0.4754; 0.7578 0.5211 0.4746; 0.2419 0.5288 0.4746; 0.7431 0.0291 0.4253; 0.2566 0.0207 0.4253; 0.4372 0.6923 0.4251; 0.5625 0.3576 0.4251; 0.8838 0.6964 0.4248; 0.1159 0.3535 0.4248; 0.3935 0.1967 0.3773; 0.6062 0.8532 0.3773; 0.9456 0.1924 0.3770; 0.0541 0.8575 0.3770; 0.7568 0.5211 0.3737; 0.2428 0.5289 0.3737; 0.5825 0.3437 0.3268; 0.4171 0.7062 0.3268; 0.7525 0.0288 0.3247; 0.2472 0.0211 0.3247; 0.1140 0.3465 0.3238; 0.8856 0.7034 0.3238; 0.7489 0.5363 0.2775; 0.2508 0.5136 0.2775; 0.3508 0.1791 0.2772; 0.6490 0.8708 0.2772; 0.5301 0.3719 0.2270; 0.4698 0.6780 0.2270", "Ga": "0.0003 0.0248 0.7632; 0.8787 0.8433 0.7234; 0.1215 0.2064 0.7234; 0.9999 0.5249 0.7146; 0.7015 0.1122 0.6782; 0.2984 0.9376 0.6781; 0.3333 0.3654 0.6692; 0.6666 0.6844 0.6692; 0.2104 0.6143 0.6254; 0.7894 0.4356 0.6254; 0.8576 0.8664 0.6251; 0.1421 0.1835 0.6251; 0.7012 0.1131 0.5760; 0.2986 0.9368 0.5759; 0.3438 0.3651 0.5730; 0.6561 0.6848 0.5730; 0.8491 0.8654 0.5256; 0.1507 0.1845 0.5256; 0.2054 0.6141 0.5246; 0.7945 0.4357 0.5246; 0.7054 0.1141 0.4754; 0.2944 0.9357 0.4754; 0.6507 0.6845 0.4744; 0.3491 0.3654 0.4744; 0.8437 0.8651 0.4270; 0.1560 0.1848 0.4270; 0.2011 0.6131 0.4241; 0.7985 0.4368 0.4240; 0.6420 0.6835 0.3749; 0.3575 0.3664 0.3749; 0.7103 0.1143 0.3746; 0.2894 0.9356 0.3746; 0.1665 0.1844 0.3308; 0.8332 0.8655 0.3308; 0.7982 0.4376 0.3219; 0.2014 0.6123 0.3218; 0.4999 0.0249 0.2854; 0.6212 0.7065 0.2766; 0.3784 0.3434 0.2766; 0.5000 0.5249 0.2368"}}, "run_times": ["a crystal's r²SCAN+rVV10 relaxation in VASP, with steps from PET-MAD, 2 runs (10 atoms): 616 to 994 s each on 16 vCPUs (AMD EPYC).", "a search of the faces with the learned potential PET-MAD, 5 runs (100 atoms): 273 to 1,319 s each on 16 vCPUs (AMD EPYC, Intel Xeon).", "a film's r²SCAN+rVV10 relaxation in VASP, with steps from PET-MAD, 10 runs (100 atoms): 1,420 to 2,334 s each on 32 vCPUs (AMD EPYC, Intel Xeon).", "relaxations with the learned potential PET-MAD, 4 runs (100 atoms): 51 to 96 s each on 8 vCPUs (AMD EPYC, Intel Xeon).", "a film's single points in VASP, in r²SCAN+rVV10, r²SCAN, PBEsol and the LDA, with Bader's charges by critic2 (100 atoms): 3,701 s on 32 vCPUs (AMD EPYC).", "a crystal's single points in VASP, in r²SCAN+rVV10, r²SCAN, PBEsol and the LDA, with Bader's charges by critic2, 2 runs (10 atoms): 672 to 716 s each on 8 vCPUs (AMD EPYC).", "a crystal's single points in VASP, in r²SCAN+rVV10, r²SCAN, PBEsol and the LDA, with Bader's charges by critic2 (10 atoms): 281 s on 16 vCPUs (Intel Xeon).", "a crystal's one-shot HSE06 single point in VASP, after one in r²SCAN+rVV10, 3 runs (10 atoms): 464 to 1,780 s each on 16 vCPUs (AMD EPYC)."]}